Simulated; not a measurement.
{"title": "The residual resistivity of Al3Ti (D022) with vacancies on sites of Al, 12.0 for each 100 of all its sites, which is 16% of its Al sites", "composition, at.%": {"Ti": 28.4, "Al": 71.6}, "the perfect crystal": "Al3Ti (D022), I4/mmm (139)", "series": ["The residual resistivity of Al3Ti (D022) with vacancies on sites of Al", "The residual resistivity of Al3Ti (D022) with defects, about 12 for each 100 of all the crystal's sites", "The residual resistivity of aluminides with vacancies on sites of Al, about 12 for each 100 of all the crystal's sites"], "method": "The Kubo–Greenwood formula, summed by our own script on the levels and velocities of plane-wave PAW DFT in VASP 6.6.1, in r²SCAN, PBEsol and LDA, all on structures that PBEsol relaxed at 400 eV on 2×2×2 k-points. Each method has one self-consistent run on each cell, on 8 other inequivalent k-points, at 400 eV, with a Gaussian smearing of 0.1 eV and the PBE PAW datasets Al and Ti_pv. The runs have no spin, and no moments were tried. A periodic cell conducts perfectly by itself, so each one's conductivity, as a mean over directions, was summed with an added scattering rate η of 0.1 to 0.5 eV (a Lorentzian's half width), and fitted to 1/(ρ + aη) + cη. The result is the cells' mean ρ, and the extrapolation is our own. The atoms are at rest, so it leaves out phonons, as well as grain boundaries, surfaces, spin–orbit coupling and localisation beyond the cell.", "structures found by": "Three supercells of different shapes each had 48 Ti and 144 Al sites. In each, 23 random Al atoms were taken out. Each cell was shaken and relaxed on the learned potential PET-MAD, and PBEsol then relaxed its atoms and its cell. The disorder is frozen in, and wasn't annealed. We didn't calculate whether the crystal would hold so much, or would hold it in this form, so a real film may instead have other defects, clusters or a second phase.", "our tests": "We compared about 680 of our results with about 3 defects for each 100 sites, in PBEsol, with the dilute limit by another method and program, which they needn't match exactly. In hosts with ample carriers, about 530 defects with no spin gave a median of 0.99 times that limit, with four fifths between 0.78 and 1.22 times, and all between 0.3 and 2.5. Another 70 weak scatterers, whose limit is under 5 µΩ·cm, gave 0.8 to 2.3 times, and 34 that were run with spin 0.2 to 1.9. In semimetals and other hosts with few carriers, 46 gave 0.1 to 3.3 times. That leaves out the cases that we call unresolved and ten whose guests lay in another place, and no larger amount was compared. The functionals share these errors, so their spread is no bound on them.", "lab check": "This method narrowly passed its lab check on crystals. r²SCAN (or PBEsol, for three with moments) was off by a factor of 1.32 on average, where our limit for passing is 1.35, against the measured residual resistivities of 21 crystals with 2 to 26% of vacancies or solutes. It gave 0.6 to 1.3 times the measured value, but 3.5 times for one nitride whose perfect crystal is unstable. It put in the right order all ten pairs that differ only in amount, and whose measured values differ by over 20%. None had interstitials or exchanged atoms, and none was of NiAl, TiN, Ru, Mo, Rh or Ir.", "doubts": ["Some of these results are doubtful; see the notes after them."], "results": {"r²SCAN": {"the residual resistivity, in µΩ·cm": 149, "the same from each cell alone, µΩ·cm": [147, 154, 147], "the same from η of 0.2 to 0.6 eV, µΩ·cm": 152, "the same for the perfect crystal, which should give zero, µΩ·cm": 2.1, "states at the Fermi level, per eV and atom": 0.6, "the perfect crystal's states there": 0.4}, "PBEsol": {"the residual resistivity, in µΩ·cm": 147, "the same from each cell alone, µΩ·cm": [144, 153, 145], "the same from η of 0.2 to 0.6 eV, µΩ·cm": 150, "the same for the perfect crystal, which should give zero, µΩ·cm": 2.6, "states at the Fermi level, per eV and atom": 0.67, "the perfect crystal's states there": 0.42}, "LDA": {"the residual resistivity, in µΩ·cm": 148, "the same from each cell alone, µΩ·cm": [146, 154, 146], "the same from η of 0.2 to 0.6 eV, µΩ·cm": 151, "the same for the perfect crystal, which should give zero, µΩ·cm": 2.7, "states at the Fermi level, per eV and atom": 0.68, "the perfect crystal's states there": 0.43}}, "the methods' range, as % of their mean": 1, "the resistivity over the number of defects for each 100 of all the sites, µΩ·cm": {"r²SCAN": 12, "PBEsol": 12, "LDA": 12}, "each element's rough share of the states at the Fermi level within the atoms' spheres, in r²SCAN, %": {"Ti": 89, "Al": 11}, "the relaxed cells, in PBEsol": {"density, g/cm³": 3.27, "the perfect crystal's density, g/cm³": 3.43, "swelling over the perfect crystal with as many sites, % by volume (unsure by 0.5 points or more)": -5.7, "the largest principal strain of any cell against the perfect crystal, at equal volumes, % (unsure by up to 2 points)": 7.9, "rms move of the atoms from their sites, Å": 0.64, "shortest and typical distance from an atom of the first element to the nearest of the second, Å": {"Ti–Ti": [2.54, 2.98], "Ti–Al": [2.54, 2.65], "Al–Al": [2.46, 2.67]}}, "the first cell": {"vectors, Å": [[-7.677, 7.253, -8.654], [3.75, 10.741, 8.612], [11.325, 3.528, -8.573]], "atoms, Å": [["Al", 3.74, 11.01, -12.99], ["Al", 11.28, 5.54, -6.53], ["Al", -5.65, 7.48, -6.49], ["Al", -1.85, 9.2, -8.61], ["Al", 5.72, 3.76, -2.15], ["Al", -0.03, 9.1, -10.76], ["Al", -3.71, 7.57, -4.42], ["Al", -1.84, 7.35, -6.56], ["Al", 9.07, 9.15, -8.66], ["Al", -1.8, 7.48, -2.38], ["Al", 0.09, 5.66, -2.29], ["Al", 0.12, 7.36, -4.45], ["Al", 0.16, 9.23, -6.58], ["Al", 1.94, 7.26, -6.63], ["Al", 1.95, 9.19, -8.79], ["Al", 1.88, 11.04, -10.86], ["Al", 3.86, 9.19, -10.79], ["Al", 11.21, 7.59, -4.51], ["Al", 10.95, 9.3, -6.69], ["Al", 1.82, 3.95, 1.96], ["Al", 1.8, 5.65, -0.24], ["Al", 3.7, 5.6, -2.26], ["Al", 3.75, 7.32, -4.43], ["Al", 3.88, 9.26, -6.64], ["Al", 5.73, 7.42, -6.53], ["Al", 5.97, 9.07, -8.77], ["Al", 7.57, 9.27, -10.97], ["Al", -3.66, 12.74, -6.56], ["Al", -3.73, 9.52, -6.4], ["Al", 5.75, 5.78, -0.03], ["Al", 5.58, 7.46, -2.3], ["Al", 7.59, 5.63, -2.27], ["Al", 7.42, 7.43, -4.43], ["Al", 9.28, 7.36, -6.56], ["Al", 2.07, 13.07, -8.86], ["Al", 9.35, 7.57, -2.51], ["Al", 3.7, 13.0, -11.05], ["Al", -2.48, 9.98, -1.69], ["Al", 0.18, 9.36, -2.27], ["Al", -1.62, 11.15, -6.52], ["Al", 2.05, 11.16, -6.81], ["Al", 11.55, 10.21, -4.04], ["Al", 0.05, 8.59, 2.44], ["Al", 2.0, 7.02, 2.16], ["Al", 1.62, 9.29, -0.01], ["Al", 2.37, 11.2, -2.34], ["Al", 3.66, 11.34, -4.76], ["Al", 4.18, 13.12, -6.84], ["Al", 6.06, 10.92, -6.74], ["Al", 6.2, 13.91, -10.41], ["Al", 5.67, 11.16, -10.97], ["Al", 5.99, 15.9, -8.36], ["Al", 5.67, 17.43, -10.56], ["Al", -3.68, 14.19, -4.25], ["Al", 4.02, 8.68, 2.23], ["Al", -0.52, 15.75, -6.38], ["Al", 5.72, 9.18, -0.13], ["Al", 5.03, 11.41, -2.33], ["Al", 7.32, 9.51, -2.36], ["Al", 7.07, 11.44, -4.36], ["Al", 8.9, 11.48, -6.71], ["Al", -0.62, 13.91, -4.24], ["Al", 0.27, 13.22, -6.73], ["Al", 1.98, 15.47, -7.29], ["Al", 9.91, 10.12, -1.91], ["Al", -2.5, 12.26, -0.03], ["Al", -2.24, 14.18, -1.97], ["Al", -0.57, 12.01, -2.0], ["Al", 11.38, 14.12, -4.29], ["Al", -0.18, 12.39, 2.25], ["Al", 2.0, 10.63, 2.35], ["Al", 1.36, 12.01, 0.06], ["Al", 1.57, 13.85, -2.37], ["Al", 4.22, 15.69, -6.12], ["Al", 5.5, 19.65, -8.47], ["Al", 3.6, 8.91, 6.59], ["Al", 3.72, 10.7, 4.49], ["Al", 3.93, 12.64, 2.15], ["Al", 5.68, 10.68, 2.35], ["Al", 5.99, 12.24, 0.1], ["Al", 5.89, 14.06, -2.01], ["Al", 8.16, 12.2, -1.75], ["Al", 7.52, 14.01, -4.22], ["Al", 7.52, 15.9, -6.18], ["Al", -1.94, 16.22, 0.05], ["Al", -2.01, 17.97, -2.08], ["Al", -0.14, 15.95, -2.14], ["Al", -0.05, 17.85, -4.23], ["Al", 7.59, 12.47, 2.25], ["Al", 1.89, 17.83, -6.19], ["Al", 9.73, 14.3, -2.09], ["Al", 11.61, 12.34, -2.0], ["Al", 3.72, 17.83, -4.12], ["Al", 3.74, 19.66, -6.31], ["Al", 5.7, 17.87, -6.22], ["Al", -3.78, 3.65, -4.34], ["Al", -3.79, 5.49, -6.5], ["Al", 1.78, 14.2, 2.07], ["Al", 1.83, 15.95, -0.06], ["Al", 1.81, 17.87, -2.11], ["Al", 3.65, 15.85, -2.15], ["Al", 9.13, 5.5, -8.75], ["Al", -1.87, 3.79, -2.28], ["Al", -0.07, 1.81, -2.11], ["Al", 0.02, 3.62, -4.37], ["Al", 0.02, 5.34, -6.56], ["Al", 5.61, 15.94, -0.01], ["Al", 7.73, 16.05, -2.04], ["Al", 7.58, 17.95, -4.12], ["Al", 7.53, 19.82, -6.35], ["Al", 9.34, 17.85, -6.36], ["Al", 1.91, 1.95, -0.02], ["Al", 1.87, 3.68, -2.23], ["Al", -3.82, 9.09, -10.76], ["Al", 3.82, 3.6, -4.36], ["Al", 3.82, 5.41, -6.59], ["Al", 5.72, 3.52, -6.43], ["Al", 5.79, 7.24, -10.82], ["Al", 7.61, 3.64, -4.26], ["Al", 7.56, 5.39, -6.42], ["Al", 1.8, 10.84, -15.05], ["Ti", 11.29, 3.58, -8.52], ["Ti", -1.93, 9.01, -12.86], ["Ti", -3.78, 7.32, -8.61], ["Ti", -1.86, 5.53, -4.43], ["Ti", 0.02, 7.19, -8.74], ["Ti", 1.88, 9.04, -12.8], ["Ti", -0.12, 3.81, -0.1], ["Ti", 1.93, 5.42, -4.49], ["Ti", 3.83, 7.28, -8.73], ["Ti", 5.7, 9.14, -12.93], ["Ti", 3.86, 3.82, -0.07], ["Ti", 5.67, 5.48, -4.4], ["Ti", 5.95, 5.51, -8.61], ["Ti", 9.42, 5.58, -4.43], ["Ti", -1.62, 9.37, -4.41], ["Ti", 0.06, 11.18, -8.68], ["Ti", -0.24, 7.51, -0.11], ["Ti", 2.0, 9.26, -4.44], ["Ti", 4.02, 11.15, -8.76], ["Ti", 5.61, 13.02, -13.03], ["Ti", -5.35, 12.24, -4.23], ["Ti", 3.65, 7.51, -0.21], ["Ti", 5.48, 9.31, -4.37], ["Ti", 7.55, 11.39, -9.02], ["Ti", 7.72, 7.56, -0.28], ["Ti", 9.0, 9.47, -4.67], ["Ti", -2.63, 11.73, -4.0], ["Ti", -0.97, 10.21, 0.62], ["Ti", 0.53, 11.47, -4.54], ["Ti", 3.74, 15.17, -9.35], ["Ti", 1.97, 8.67, 4.37], ["Ti", 3.74, 10.78, 0.11], ["Ti", 4.06, 13.85, -3.96], ["Ti", 7.16, 13.55, -7.7], ["Ti", -2.05, 16.19, -4.16], ["Ti", 8.11, 10.34, 0.26], ["Ti", 9.62, 12.15, -4.08], ["Ti", 3.77, 17.6, -8.29], ["Ti", -0.24, 14.13, 0.02], ["Ti", 1.73, 15.78, -4.35], ["Ti", 1.85, 12.55, 4.36], ["Ti", 3.58, 13.54, -0.51], ["Ti", 5.75, 16.09, -3.94], ["Ti", 7.48, 18.03, -8.38], ["Ti", 5.69, 12.49, 4.38], ["Ti", 7.77, 14.26, 0.03], ["Ti", 9.44, 16.0, -4.22], ["Ti", 11.23, 14.09, 0.15]]}, "notes_on_the_results": {"doubts": ["In the relaxation up to 22% of a cell's atoms on sites moved by over 0.6 Å, so the lattice has partly rebuilt itself, and the name says only how it began.", "A cell changed its shape by 8%, which a film's surroundings might not allow.", "A relaxation stopped early, with forces of up to 0.35 eV/Å and pressures of up to 0.2 GPa."]}, "run_times": ["relaxations with the learned potential PET-MAD, and not DFT, 4 runs (169 to 192 atoms): 29 to 1,465 s each on 4 vCPUs (AMD EPYC, Intel Xeon).", "PBEsol relaxation, in VASP, 11 runs (169 to 192 atoms): 343 to 4,618 s each on 32 vCPUs (AMD EPYC).", "r²SCAN single point with optical matrix elements, in VASP, 6 runs (169 to 192 atoms): 886 to 2,667 s each on 32 vCPUs (AMD EPYC, Intel Xeon).", "PBEsol single point with optical matrix elements, in VASP, 6 runs (169 to 192 atoms): 822 to 1,799 s each on 32 vCPUs (AMD EPYC, Intel Xeon).", "LDA single point with optical matrix elements, in VASP, 6 runs (169 to 192 atoms): 709 to 1,386 s each on 32 vCPUs (AMD EPYC, Intel Xeon)."]}